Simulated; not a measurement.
{"subject": "Diffusion of one Pt adatom at an A step (with a square microfacet) of fcc Co(111)", "series": ["Adatoms at an A step (with a square microfacet) of fcc Co(111), in which the adatom changes", "Pt adatoms at an A step (with a square microfacet) of metals' close-packed faces, in which the substrate's metal changes"], "substrate": "The cell has Co₈₀ and one adatom, in 10.06 × 10.37 Å at 90°, and is 24.0 Å high. It was cut from the fcc crystal (a = 3.557 Å in RPBE), with close-packed rows along x, and its lowest 40 atoms are held. The slab is the vicinal (3 2 2) face, whose straight steps have no kinks and lie only four or five rows apart. In RPBE the slab's moments of over 0.3 μB are all parallel. The clean slab was relaxed in each semilocal method, also from one random shake, which found nothing lower by over 0.02 eV. No other reconstruction was tried, whatever the real face does.", "method": {"RPBE": "Plane-wave PAW in the DFT code, with a cutoff of 420 eV (the middle of a smooth one), 3 × 3 k-points centred on Γ, Gaussian smearing of 0.15 eV extrapolated to zero, and a dipole correction. Spin is collinear, with a free moment. Each site and saddle is converged to 0.03 eV/Å on DFT's own forces, and each saddle's DFT curvature along its path is negative or nearly zero, unless a doubt says otherwise. Forces had an SCF tolerance of 1e-6 eV an atom, which is looser than the default. Each energy had the default, and the program's search for lower electronic states. In a magnetic slab that search keeps the order of the slab's moments.", "r²SCAN+rVV10": "Converged in the same way at its own lattice constant (-1.5%), with a cutoff of 570 eV. It had a search of its own, from RPBE's paths.", "search": "The learned potential PET-OMat-S v1.0.0, corrected to this case's 124 RPBE points, proposed the structures. From 17 unlike places it found 6 sites and traced 4 paths between sites, and 4 exchanges with one surface atom, of which DFT followed the lowest if it came within about 0.6 eV of the hops. Every energy here is DFT's, but which sites a saddle joins, and the stability of each point in other directions, rest on that corrected potential.", "left_out": "The energies have no zero-point or thermal part, and no spin–orbit coupling. The cell is neutral, and the surface has no defects but those named."}, "known_errors": ["Against 5 measured barriers along steps, r²SCAN+rVV10's median error is 35% (0.27 eV), and against 10 measured Ehrlich–Schwoebel barriers it is 0.15 eV (120% of their mean size), with 0.68 eV the worst. PBEsol's are 39% and 136%, and RPBE's 30% and 98%. Always guessing the median measured value would err by 18% and 0.05 eV (44%), so both miss our marks. It was noticed afterwards that one measured descent probably counts from a trap at the step's brink. Counted so, r²SCAN+rVV10's median error falls to 0.10 eV (85%), which still misses. Real steps have kinks, at which descent can be easier. On flat faces, mostly of metals, r²SCAN+rVV10's barriers have a median error of 26% against 87 measurements, which misses our mark of 20%.", "Against 26 measured adsorption energies of metal atoms, nearly all on metals, r²SCAN+rVV10's median error is 26% (0.53 eV; always guessing the measured median gives 15%), and it binds too strongly in 21. That misses our mark of 10%.", "A harder search from other starts, begun on another potential, was made for 7 random cases of this sort (1 slower one had not ended, and may do worse). It changed none of 27 barriers by over 0.03 eV, and 1 more had a value in only one of the searches. Rearranged structures are only met by chance, and it met one over 0.1 eV below the usual search's lowest in none of those cases.", "In 4 random cases at steps, one more layer with a finer k-mesh and more vacuum changed barriers by a mean of 0.02 eV (4% of their mean size) and at most 0.05 eV, and adsorption energies by a mean of 0.01 eV (1% or less of their mean size) and at most 0.01 eV. It changed one case's Ehrlich–Schwoebel barriers by more, from +0.09 to -0.06 eV by a hop, and from -0.07 to -0.16 by exchange. Wider terraces weren't tried. "], "meanings": "An adsorption energy is from the clean slab and the free atom, and is negative where the atom binds. The terrace's hop runs along the step, between the first and second rows behind the edge's own. A barrier for descending counts from the lowest site at the brink, or from the terrace's if the brink has none. An Ehrlich–Schwoebel barrier is the descent's saddle less that of the terrace's hop. In an exchange the adatom takes the place of an atom of the edge, and pushes it out to the step's foot. Exchange on the terrace and along the foot isn't covered, though on some (100) faces it is the terrace's easier move.", "energies_eV": {"barrier for hopping on the terrace": {"RPBE": 0.141, "r²SCAN+rVV10": 0.091}, "barrier for hopping along the step's foot": {"RPBE": 0.411, "r²SCAN+rVV10": 0.494}, "barrier for descending by a hop": {"RPBE": 0.691, "r²SCAN+rVV10": 0.847}, "Ehrlich–Schwoebel barrier, by a hop": {"RPBE": 0.393, "r²SCAN+rVV10": 0.61}, "barrier for descending by exchange": {"RPBE": 0.255, "r²SCAN+rVV10": 0.081}, "Ehrlich–Schwoebel barrier, by exchange": {"RPBE": -0.043, "r²SCAN+rVV10": -0.156}, "energy at the step's foot, from the terrace": {"RPBE": -0.842, "r²SCAN+rVV10": -0.987}, "adsorption energy at the step's foot": {"RPBE": -5.309, "r²SCAN+rVV10": -6.394}}, "rates_per_second": {"about": "At 25, 100, 250 and 400 °C, for crossing one copy of that saddle from the site that its barrier counts from, by transition-state theory with no tunnelling or recrossing. Every method takes RPBE's prefactors, which treat the adatom alone, on a held slab, as a quantum harmonic oscillator. The prefactors haven't been checked against measurements, and an error of 0.1 eV in a barrier changes a rate 49-fold at 25 °C and 5.6-fold at 400 °C.", "hopping on the terrace": {"prefactor": "1.6e12, 1.6e12, 1.6e12, 1.6e12 (from vibrations of 1.8, 1.9 and 4.1 THz at the site, and 2.2 and 4.1 THz across the saddle)", "note": "The barrier is under 3 kT from 100 °C in r²SCAN+rVV10, and from 400 °C in RPBE. The motion is then no longer by separate hops, and the rate is only a scale.", "RPBE": "6.7e9, 2.0e10, 7.0e10, 1.4e11", "r²SCAN+rVV10": "4.7e10, 9.5e10, 2.1e11, 3.3e11"}, "hopping along the step's foot": {"prefactor": "2.4e12, 2.4e12, 2.4e12, 2.4e12 (from vibrations of 2.3, 2.8 and 3.6 THz at the site, and 2.5 and 3.7 THz across the saddle)", "RPBE": "2.7e5, 6.8e6, 2.6e8, 2.0e9", "r²SCAN+rVV10": "1.1e4, 5.1e5, 4.2e7, 4.8e8"}, "descending by a hop": {"prefactor": "1.7e12, 1.7e12, 1.7e12, 1.7e12 (from vibrations of 2.0, 2.0 and 4.2 THz at the site, and 2.3 and 4.2 THz across the saddle)", "RPBE": "3.6e0, 8.0e2, 3.8e5, 1.1e7", "r²SCAN+rVV10": "8.3e-3, 6.2e0, 1.2e4, 7.8e5"}, "descending by exchange": {"prefactor": "1.6e12, 1.6e12, 1.6e12, 1.6e12 (assumed to be that for hopping on the terrace, so these rates may be tenfold off or more)", "note": "The barrier is under 3 kT from 100 °C in r²SCAN+rVV10. The motion is then no longer by separate hops, and the rate is only a scale.", "RPBE": "7.9e7, 5.8e8, 5.6e9, 2.0e10", "r²SCAN+rVV10": "6.9e10, 1.3e11, 2.7e11, 4.0e11"}}, "sites_and_saddles_in_RPBE": {"terrace site": {"nearest_neighbours_A": "2 Co at 2.43, 1 Co at 2.44", "distance_beyond_the_edge's_row_A": -2.81, "height_over_the_edge's_row_A": 1.97, "most_displaced_atom_of_the_slab": "Co, by 0.11 Å", "adatom's_Bader_charge_e": -0.51, "adatom's_Hirshfeld_moment_muB_along_the_top_layer's": 0.65, "change_in_the_work_function_eV": -0.14, "atoms_around_the_adatom_A": "Pt 0.00 0.00 0.00; Co 1.34 -1.09 -1.71; Co -1.34 -1.09 -1.71; Co 0.00 1.16 -2.14; Co 0.00 -3.14 -1.36; Co 2.52 1.08 -2.17; Co -2.53 1.08 -2.17; Co 0.00 -0.75 -3.81"}, "saddle on the terrace": {"energy_over_the_terrace_site_eV": 0.141, "nearest_neighbours_A": "2 Co at 2.40, 1 Co at 2.58", "distance_beyond_the_edge's_row_A": -3.32, "height_over_the_edge's_row_A": 1.97, "most_displaced_atom_of_the_slab": "Co, by 0.16 Å", "adatom's_Bader_charge_e": -0.52, "adatom's_Hirshfeld_moment_muB_along_the_top_layer's": 0.64, "change_in_the_work_function_eV": -0.15, "adatom's_rough_share_of_the_motion_along_the_path": 0.83, "atoms_around_the_adatom_A": "Pt 0.00 0.00 0.00; Co 0.43 -1.70 -1.64; Co -0.96 0.66 -2.10; Co 1.60 0.57 -1.95; Co -2.12 -1.54 -1.59; Co 2.91 -1.58 -1.67; Co 0.36 2.72 -2.51; Co -0.88 -3.71 -1.29; Co -0.89 -1.26 -3.72; Co -3.43 0.58 -2.09"}, "site at the brink": {"energy_over_the_terrace_site_eV": -0.157, "nearest_neighbours_A": "2 Co at 2.42, 1 Co at 2.44", "distance_beyond_the_edge's_row_A": -0.6, "height_over_the_edge's_row_A": 1.92, "most_displaced_atom_of_the_slab": "Co, by 0.12 Å", "adatom's_Bader_charge_e": -0.54, "adatom's_Hirshfeld_moment_muB_along_the_top_layer's": 0.61, "change_in_the_work_function_eV": -0.02, "atoms_around_the_adatom_A": "Pt 0.00 0.00 0.00; Co -1.35 -1.04 -1.73; Co 1.35 -1.04 -1.72; Co 0.00 1.20 -2.13; Co -2.51 1.12 -2.14; Co 2.52 1.12 -2.14; Co 0.00 -0.71 -3.78"}, "saddle of the descent by a hop": {"energy_over_the_terrace_site_eV": 0.534, "nearest_neighbours_A": "2 Co at 2.35", "distance_beyond_the_edge's_row_A": 1.14, "height_over_the_edge's_row_A": 1.63, "most_displaced_atom_of_the_slab": "Co, by 0.07 Å", "adatom's_Bader_charge_e": -0.48, "adatom's_Hirshfeld_moment_muB_along_the_top_layer's": 0.65, "change_in_the_work_function_eV": 0.12, "adatom's_rough_share_of_the_motion_along_the_path": 0.96, "atoms_around_the_adatom_A": "Pt 0.00 0.00 0.00; Co -1.31 0.81 -1.78; Co 1.31 0.81 -1.78; Co 0.00 2.89 -2.20; Co 1.27 -1.08 -3.40; Co -1.27 -1.08 -3.40; Co 0.00 1.05 -3.85"}, "saddle of the descent by exchange": {"energy_over_the_terrace_site_eV": 0.098, "nearest_neighbours_A": "1 Co at 2.41, 1 Co at 2.48, 1 Co at 2.56, 1 Co at 2.63", "distance_beyond_the_edge's_row_A": -0.55, "height_over_the_edge's_row_A": 1.51, "most_displaced_atom_of_the_slab": "Co, by 1.19 Å, with its neighbours 1 Co at 2.20, 1 Co at 2.35, 1 Pt at 2.41, 1 Co at 2.50, 1 Co at 2.59 Å", "adatom's_Bader_charge_e": -0.62, "adatom's_Hirshfeld_moment_muB_along_the_top_layer's": 0.54, "change_in_the_work_function_eV": 0.01, "adatom's_rough_share_of_the_motion_along_the_path": 0.26, "atoms_around_the_adatom_A": "Pt 0.00 0.00 0.00; Co -0.76 -1.87 -1.31; Co 1.07 1.37 -1.76; Co -1.44 1.27 -1.69; Co 2.16 -0.76 -1.29; Co -2.82 -0.73 -1.30; Co 1.05 -0.60 -3.39; Co -1.42 -0.59 -3.36; Co -0.19 3.42 -2.20; Co -0.20 1.55 -3.84; Co 3.57 1.25 -1.76"}, "site at the step's foot": {"energy_over_the_terrace_site_eV": -0.842, "nearest_neighbours_A": "2 Co at 2.52, 2 Co at 2.53, 1 Co at 2.59", "distance_beyond_the_edge's_row_A": 2.2, "height_over_the_edge's_row_A": 0.14, "most_displaced_atom_of_the_slab": "Co, by 0.05 Å", "adatom's_Bader_charge_e": -0.58, "adatom's_Hirshfeld_moment_muB_along_the_top_layer's": 0.52, "change_in_the_work_function_eV": 0.01, "atoms_around_the_adatom_A": "Pt 0.00 0.00 0.00; Co -1.28 2.10 -0.54; Co 1.28 2.10 -0.54; Co 1.30 0.23 -2.16; Co -1.30 0.23 -2.16; Co 0.00 -1.90 -1.76; Co 0.00 2.38 -2.61; Co -2.52 -1.91 -1.79; Co 2.52 -1.91 -1.79"}, "saddle along the step's foot": {"energy_over_the_terrace_site_eV": -0.431, "nearest_neighbours_A": "1 Co at 2.43, 1 Co at 2.50, 1 Co at 2.54, 1 Co at 2.62", "distance_beyond_the_edge's_row_A": 2.63, "height_over_the_edge's_row_A": 0.01, "most_displaced_atom_of_the_slab": "Co, by 0.21 Å", "adatom's_Bader_charge_e": -0.55, "adatom's_Hirshfeld_moment_muB_along_the_top_layer's": 0.53, "change_in_the_work_function_eV": -0.01, "adatom's_rough_share_of_the_motion_along_the_path": 0.84, "atoms_around_the_adatom_A": "Pt 0.00 0.00 0.00; Co -0.24 0.76 -2.30; Co 1.08 -1.45 -1.72; Co -0.22 2.47 -0.53; Co -1.48 -1.40 -1.65; Co 2.28 0.69 -2.05; Co 2.28 2.57 -0.49; Co -2.76 0.70 -2.09; Co -2.74 2.59 -0.51; Co -0.22 -3.57 -1.32; Co 1.04 2.85 -2.58; Co -0.23 -1.15 -3.85; Co -1.50 2.84 -2.58"}}, "clean_surface": {"work_function_eV": {"RPBE": 4.56, "r²SCAN+rVV10": 4.88}, "largest_Hirshfeld_moment_of_an_atom_muB": {"RPBE": 1.95, "r²SCAN+rVV10": 1.96}}, "free_atom": {"moment_muB": {"RPBE": 2.0, "r²SCAN+rVV10": 2.0}}, "run_times": ["r²SCAN+rVV10 relaxation of a bulk metal in the DFT code (1 atoms): 13 s on 8 vCPUs (AMD EPYC).", "r²SCAN+rVV10 relaxation of a clean slab (80 atoms): 780 s on 16 vCPUs (AMD EPYC).", "RPBE relaxation of a bulk metal in the DFT code (1 atoms): 6 s on 8 vCPUs (AMD EPYC).", "RPBE relaxation of a clean slab, 2 runs (80 atoms): 115 to 316 s each on 16 vCPUs (AMD EPYC, AMD EPYC 9755).", "search for sites and paths on the learned potential PET-OMat-S v1.0.0 (81 atoms): 297 s on 8 vCPUs (AMD EPYC).", "RPBE single points that steer the search in the DFT code, 9 runs (81 atoms): 13 to 25 s each on one H100.", "search for sites and paths on the learned potential PET-OMat-S v1.0.0, corrected to the DFT points so far, 7 runs (81 atoms): 141 to 479 s each on 8 vCPUs (AMD EPYC, Intel Xeon).", "RPBE points that settle a minimum, and its search for lower states, in the DFT code, 5 runs (81 atoms): 49 to 72 s each on one H100.", "RPBE points that settle a saddle, and its search for lower states, in the DFT code, 7 runs (81 atoms): 56 to 169 s each on one H100.", "RPBE single point of a clean slab, with the search for lower states, in the DFT code (80 atoms): 1,162 s on 16 vCPUs (Intel Xeon).", "RPBE states of a free atom in the DFT code (1 atoms): 24 s on 8 vCPUs (AMD EPYC).", "RPBE single points for the adatom's vibrations in the DFT code, 6 runs (81 atoms): 28 to 44 s each on one H100.", "r²SCAN+rVV10 single point of a clean slab, with the search for lower states, in the DFT code (80 atoms): 1,129 s on 16 vCPUs (Intel Xeon 6975P-C).", "r²SCAN+rVV10 states of a free atom in the DFT code (1 atoms): 323 s on 8 vCPUs (AMD EPYC).", "r²SCAN+rVV10 points that settle a minimum, and its search for lower states, in the DFT code, 5 runs (81 atoms): 69 to 154 s each on one H100.", "r²SCAN+rVV10 points that settle a saddle, and its search for lower states, in the DFT code, 5 runs (81 atoms): 158 to 432 s each on one H100.", "search for sites and paths on the learned potential PET-MAD-S v1.6.0, corrected to the DFT points so far, 8 runs (81 atoms): 214 to 629 s each on 8 vCPUs (AMD EPYC, Intel Xeon).", "r²SCAN+rVV10 single points that steer the search in the DFT code (81 atoms): 19 s on one H100."]}